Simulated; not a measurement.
{"formula": "Nd2Te3", "space_group": "Pnma", "property": "surface energy and band edges", "of": {"face": "(1 0 1)", "termination": "Te, with Te at 0.46 Å and Te at 1.20 Å beneath it as cut"}, "method": {"name": "r²SCAN+rVV10 on a slab, with HSE06 for the band edges that are marked so", "program": "our DFT code", "known_error": "In our tests on ten faces, ionisation energies were on average 0.4 eV off in HSE06 and 0.8 in r²SCAN, and up to 1.1 and 1.7 too low (MgO), and seven faces' affinities 0.3 and 0.4 eV off on average, and up to 0.9 and 1.2; the surface energy is untested."}, "notes": ["The cut breaks 13.2 Nd–Te (3.25 to 3.73 Å) bonds per nm², for the two new faces together.", "The band edges leave out the 4f levels of Nd, which may really lie in the gap and set the ionisation energy or the affinity.", "Spin–orbit coupling is left out, which can narrow the gap, and move a band edge by tenths of an eV if that has Te character.", "The slab is bare and stoichiometric. A learned potential (PET-OMat) chose its cut and starting positions, from which r²SCAN+rVV10 relaxed it, with its middle held. A reconstruction may have been missed.", "The remaining notes are on the crystal's structure and ground state.", "Nd is calculated as trivalent, with its 4f electrons held in the core, so their moment and levels are left out. Its PAW file is pslibrary's, regenerated with an added f projector that was set by agreement with VASP.", "Without spin–orbit coupling, a narrow gap in r²SCAN+rVV10 of a compound of Sb, Te, Hg or Tl can be too wide as well as too narrow."], "caution": "The crystal's structure or ground state is in some doubt; see the notes after the results.", "values": {"surface_energy_J_per_m2": 0.64, "ionisation_energy_eV": 5.37, "electron_affinity_eV": 5.24, "ionisation_energy_hse06_eV": 5.54, "electron_affinity_hse06_eV": 5.17, "gap_at_face_eV": 0.14, "tensile_surface_stress_averaged_over_directions_N_per_m": 0.7, "outer_atoms_move_out_from_slab_middle_A": {"Te": -0.03}}, "structure": {"cell": {"a": 12.294, "b": 4.411, "c": 11.982}, "sites": [["Nd", "4c", 0.0166, 0.25, 0.1874], ["Nd", "4c", 0.1961, 0.25, 0.4985], ["Te", "4c", 0.1193, 0.25, 0.9428], ["Te", "4c", 0.2748, 0.25, 0.1982], ["Te", "4c", 0.4569, 0.25, 0.8764]], "relaxed_in": "r²SCAN+rVV10", "starting_structure": "a measured one from the Crystallography Open Database", "slab": {"atoms": 60, "thickness_A": 25.7, "surface_cell": {"a": 4.41, "b": 17.17, "gamma": 90.0}}}, "ground_state": {"method": "r²SCAN+rVV10", "program": "our DFT code", "energy_above_hull_meV_per_atom": 0, "magnetic_order_without_4f_moments": "none"}, "notes_on_the_results": {"notes": ["Another cut of this face gives 0.68 J/m².", "The remaining notes are on the crystal's structure and ground state.", "Learned potentials relaxed some other structures of this formula and put them higher, and DFT didn't calculate them, so one may still be lower.", "A further run in VASP shows that spin–orbit coupling may open, close or invert a gap in the ground state."]}, "run_times": {"this_property": ["The learned potential PET-OMat, first guess at the structure, which DFT may not use (20 atoms): 14 s on 4 vCPUs (Intel Xeon).", "The learned potential PET-OMat, screening and relaxations of candidate slabs, 4 runs (at most 128 atoms): from 58 s (1 face) to 4.8 min (13 faces) on 16 vCPUs (AMD EPYC), summing to 7.9 min.", "Our DFT code, r²SCAN+rVV10 relaxation in a fixed cell, 8 runs (10 k-points, cell with vacuum): from 26 s (20 atoms, 5 steps) to 80 s (40 atoms, 5 steps) on 16 vCPUs, summing to 7.0 min.", "Our DFT code, r²SCAN+rVV10 single point, 13 runs: from 7 s (20 atoms, 63 k-points) to 74 s (60 atoms, 14 k-points, cell with vacuum) on 16 vCPUs, summing to 6.3 min.", "Our DFT code, r²SCAN+rVV10 single point, 2 runs (20 atoms, 8 k-points, cell with vacuum): 30 to 35 s each on 4 vCPUs (Intel Xeon).", "Our DFT code, r²SCAN+rVV10 single point with band energies, 4 runs (bands at 21 k-points, cell with vacuum): from 44 s (40 atoms, 21 k-points) to 2.4 min (60 atoms, 14 k-points) on 16 vCPUs (AMD EPYC), summing to 6.3 min.", "Our DFT code, r²SCAN+rVV10 single point with band energies (20 atoms, 32 k-points, bands at 1 k-point): 43 s on 4 vCPUs (Intel Xeon).", "Our DFT code, HSE06 single point, 3 runs: from 2.3 min (20 atoms, 20 k-points) to 63 min (40 atoms, 4 k-points, cell with vacuum) on 32 vCPUs (Intel Xeon), summing to 2.1 h.", "Our DFT code, HSE06 single point, 2 runs (20 atoms, 8 k-points, cell with vacuum): 7.4 to 8.0 min each on 16 vCPUs (AMD EPYC).", "Our DFT code, HSE06 single point with band energies, 2 runs (20 atoms, 20 k-points, bands at 5 k-points): 5.0 to 7.1 min each on 32 vCPUs (AMD EPYC).", "Together these used 84 vCPU-hours.", "These runs were for 4 cuts of its faces together."]}}